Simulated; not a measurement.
{"material": "amorphous Hf₆₁Zr₃₉ oxide", "family": "amorphous high-κ oxides", "design": {"base": "Zr", "second": "Hf", "second_percent": 61, "third": null, "third_percent": 0, "fourth": null, "fourth_percent": 0, "nitrogen": 0}, "nominal_atomic_percent": {"Hf": 20.33, "O": 66.67, "Zr": 13.0}, "method": "One cell of this glass, which learned potentials quenched from the melt and DFT then relaxed. One cell's values scatter about the glass's. Springs kept the hot anions from pairing. So fast a quench leaves more disorder than a real glass has, and the composition may really crystallise or unmix. VASP then calculated the cells in r²SCAN+rVV10 at one k-point, without spin. A cell counts as relaxed if no force is over 0.15 eV/Å. A learned potential proposes how the ions follow a strain or a field, and directions in which it slides are pinned. That can leave one cell's modulus a fifth too high. The moduli are Voigt's averages, an upper bound. Neighbours are counted within 1.32 times the cation's usual distance to its three nearest anions, and their means are over the cations. The mean bond length averages each kind of bond's median. The formation energy is from the elements' crystals and molecules, whose runs had their own cutoff and k-meshes, with no correction. The electrons' responses are plain r²SCAN's. The spectrum is of independent electrons on a finer mesh, with the empty bands raised by HSE06's shift. Tauc's line is fitted where α is 30,000 to 200,000 per cm, and no gap is given where it ends well below the cells' lowest transitions. The index is at 633 nm, from ε∞ in a finite field, with that spectrum's dispersion.", "check_against_measurements": {"summary": "Against measurements on dense films and bulk glasses of oxides and oxynitrides, this method's mean error, and its root-mean-square error in a change, were: density 1% low and 5% (45 cases); Young's modulus 18% low and 21% (29 cases); index 1% high and 3% (34 cases); dielectric constant κ 3% low and 37% (76 cases); Tauc gap 13% low and 23% (31 cases, and 1 with no value). Over amorphous materials of all sorts, they were 1% high and 2% for 50 bond lengths, and 1% high and 13% for 53 coordination numbers. No formation energy or thermal conductivity was compared.", "properties": {"density": {"bar": "met", "least_change_taken_as_resolved": "12%"}, "Young's modulus": {"bar": "missed, with an error in a change of 21% (23% among films), against a bar of 11% and 64% for predicting no change", "least_change_taken_as_resolved": "26%"}, "refractive index": {"bar": "missed, with an error in a change of 4.1% among films, against a bar of 3.5% and 19% for predicting no change", "least_change_taken_as_resolved": "7%"}, "dielectric constant κ": {"bar": "missed, with an error in a change of 37% (45% among films), against a bar of 15% and 90% for predicting no change", "least_change_taken_as_resolved": "57%"}, "Tauc gap": {"bar": "missed, with an error in a change of 23%, against a bar of 9% and 39% for predicting no change", "least_change_taken_as_resolved": "26%"}, "mean bond length": {"bar": "missed, with an error in a change of 2.7% among films, against a bar of 2% and 22% for predicting no change", "least_change_taken_as_resolved": "4%"}, "mean coordination number": {"bar": "missed, with an error in a change of 13% (15% among films), against a bar of 10% and 69% for predicting no change", "least_change_taken_as_resolved": "17%"}}}, "known_limit": "In the comparison with measurements, five of nine films with much La or Zr had a calculated κ of 1.6 to 1.8 times the measured one, though two of LaLuO₃ had a third too little. So a rise in κ that comes from adding either may not be real.", "atoms_in_the_cell": {"Hf": 20, "O": 66, "Zr": 13}, "density_g_per_cm3": 7.711, "youngs_modulus_gpa": 130.174, "mean_coordination": 6.333, "mean_bond_length_angstrom": 2.113, "formation_energy_ev_per_atom": -3.679, "bulk_modulus_gpa": 111.557, "shear_modulus_gpa": 49.855, "failures": [], "structure_from_the_learned_potential": {"cubic_cell_side_angstrom": 10.803, "positions_angstrom": {"Hf": [[0.697, 6.196, 10.091], [3.042, 0.948, 2.963], [10.713, 2.432, 1.408], [3.599, 6.147, 3.544], [5.618, 5.128, 8.133], [10.682, 8.767, 1.809], [2.06, 8.866, 4.816], [8.337, 6.945, 10.279], [9.135, 5.639, 2.306], [0.275, 8.768, 7.743], [8.246, 3.441, 10.004], [8.084, 0.386, 1.971], [5.926, 7.936, 2.015], [4.892, 7.878, 6.164], [1.034, 4.097, 3.826], [1.167, 1.101, 6.7], [7.494, 8.436, 7.536], [8.833, 10.663, 9.688], [5.948, 3.3, 2.836], [6.971, 5.791, 4.701]], "O": [[8.747, 2.155, 0.816], [5.535, 7.316, 4.078], [2.58, 7.884, 3.206], [8.656, 5.263, 5.768], [8.548, 1.708, 8.983], [4.236, 2.427, 3.671], [2.498, 4.871, 2.455], [6.081, 3.606, 6.624], [6.737, 1.518, 3.008], [7.678, 8.823, 9.659], [10.78, 8.962, 3.871], [10.712, 10.157, 9.166], [9.301, 8.057, 6.747], [3.758, 4.289, 7.334], [10.014, 7.295, 9.203], [8.4, 2.224, 6.257], [10.277, 6.947, 1.012], [7.56, 7.136, 1.358], [1.356, 5.078, 8.524], [3.171, 3.403, 10.19], [0.386, 2.618, 7.686], [3.027, 0.651, 1.019], [5.305, 0.827, 8.641], [0.412, 4.174, 0.044], [2.31, 1.148, 8.562], [1.948, 9.899, 7.065], [4.732, 6.25, 1.9], [1.358, 9.241, 0.736], [8.317, 10.78, 4.136], [0.213, 2.214, 5.12], [9.227, 4.271, 8.51], [5.383, 3.61, 1.07], [4.497, 10.471, 3.368], [0.082, 6.005, 3.509], [6.643, 9.036, 5.766], [7.184, 6.476, 8.77], [7.698, 10.446, 7.936], [6.279, 6.408, 6.534], [10.076, 3.857, 2.694], [1.675, 7.743, 8.878], [7.506, 4.6, 3.096], [3.076, 1.589, 6.175], [4.785, 5.779, 9.897], [3.923, 6.781, 7.738], [7.073, 0.236, 0.112], [10.175, 0.71, 2.425], [3.946, 9.573, 5.693], [6.521, 3.497, 9.058], [2.724, 4.483, 5.018], [8.564, 5.066, 0.356], [5.23, 4.677, 4.31], [9.26, 9.757, 0.838], [2.501, 6.47, 0.108], [5.417, 8.811, 8.048], [0.965, 7.571, 6.097], [1.722, 0.018, 4.263], [5.074, 8.496, 0.243], [1.512, 2.446, 2.687], [8.46, 6.931, 3.838], [0.392, 4.966, 5.841], [6.817, 9.636, 2.533], [10.495, 10.512, 6.374], [0.657, 1.561, 10.565], [3.25, 6.971, 5.419], [3.566, 9.77, 9.397], [5.61, 1.058, 6.014]], "Zr": [[3.801, 4.785, 0.619], [1.458, 3.098, 9.383], [6.169, 10.581, 4.42], [6.928, 1.83, 7.529], [5.77, 10.004, 9.807], [10.044, 6.725, 5.226], [3.637, 7.58, 9.604], [2.296, 5.617, 6.762], [9.688, 3.637, 6.683], [1.965, 10.745, 10.341], [3.88, 0.046, 7.393], [4.35, 3.146, 5.673], [10.212, 0.245, 4.449]]}}, "structure_relaxed_by_dft": {"cubic_cell_side_angstrom": 10.777, "positions_angstrom": {"Hf": [[0.719, 6.187, 10.083], [3.031, 0.938, 2.964], [10.696, 2.42, 1.411], [3.591, 6.129, 3.53], [5.616, 5.131, 8.101], [10.656, 8.729, 1.828], [2.053, 8.836, 4.808], [8.34, 6.952, 10.283], [9.094, 5.612, 2.305], [0.269, 8.731, 7.727], [8.209, 3.431, 9.988], [8.071, 0.385, 1.961], [5.896, 7.929, 2.011], [4.875, 7.877, 6.13], [1.025, 4.095, 3.816], [1.152, 1.09, 6.698], [7.456, 8.359, 7.528], [8.812, 10.638, 9.666], [5.932, 3.289, 2.823], [6.95, 5.765, 4.705]], "O": [[8.726, 2.144, 0.825], [5.515, 7.3, 4.074], [2.572, 7.873, 3.182], [8.638, 5.255, 5.754], [8.526, 1.709, 8.963], [4.219, 2.427, 3.646], [2.497, 4.848, 2.437], [6.097, 3.652, 6.567], [6.705, 1.504, 2.995], [7.674, 8.796, 9.633], [10.746, 8.904, 3.897], [10.694, 10.134, 9.134], [9.272, 8.028, 6.748], [3.759, 4.279, 7.319], [10.013, 7.28, 9.181], [8.386, 2.212, 6.244], [10.237, 6.924, 1.002], [7.538, 7.122, 1.377], [1.356, 5.066, 8.51], [3.181, 3.371, 10.159], [0.39, 2.627, 7.668], [2.98, 0.634, 1.023], [5.278, 0.858, 8.618], [0.417, 4.163, 0.06], [2.296, 1.14, 8.531], [1.945, 9.868, 7.041], [4.738, 6.22, 1.894], [1.336, 9.175, 0.714], [8.296, 10.764, 4.119], [0.197, 2.204, 5.116], [9.207, 4.263, 8.499], [5.415, 3.605, 1.04], [4.478, 10.423, 3.34], [0.081, 5.998, 3.481], [6.633, 9.032, 5.758], [7.176, 6.461, 8.772], [7.611, 10.423, 7.966], [6.309, 6.454, 6.537], [10.045, 3.839, 2.693], [1.693, 7.725, 8.85], [7.492, 4.569, 3.109], [3.048, 1.595, 6.144], [4.778, 5.761, 9.862], [3.935, 6.76, 7.702], [7.07, 0.237, 0.115], [10.166, 0.672, 2.407], [3.937, 9.566, 5.669], [6.494, 3.49, 9.016], [2.712, 4.473, 5.003], [8.526, 5.052, 0.362], [5.2, 4.675, 4.291], [9.24, 9.702, 0.834], [2.521, 6.456, 0.112], [5.393, 8.783, 8.027], [0.967, 7.542, 6.098], [1.703, 0.01, 4.248], [5.078, 8.485, 0.233], [1.503, 2.43, 2.7], [8.421, 6.917, 3.835], [0.393, 4.963, 5.817], [6.8, 9.615, 2.534], [10.455, 10.467, 6.362], [0.639, 1.547, 10.528], [3.231, 6.962, 5.393], [3.569, 9.765, 9.375], [5.582, 1.09, 5.993]], "Zr": [[3.806, 4.765, 0.608], [1.457, 3.087, 9.362], [6.162, 10.559, 4.402], [6.908, 1.836, 7.512], [5.767, 10.003, 9.758], [10.016, 6.733, 5.202], [3.652, 7.575, 9.572], [2.288, 5.612, 6.751], [9.668, 3.64, 6.665], [1.938, 10.696, 10.305], [3.864, 0.066, 7.371], [4.341, 3.14, 5.656], [10.189, 0.257, 4.444]]}}, "run_times": ["melt and quench on the learned potential PET-MAD-S 1.6 (with VASP's single points, to correct its pressure), 6 runs (99 to 102 atoms): 3,705 to 11,512 s each on 4 vCPUs (AMD EPYC, Intel Xeon).", "r²SCAN+rVV10 relaxation in VASP, 6 runs (99 to 102 atoms): 249 to 1,099 s each on 16 vCPUs (AMD EPYC, Intel Xeon).", "r²SCAN response to a field in VASP, 4 runs (99 to 102 atoms): 1,179 to 2,347 s each on 16 vCPUs (AMD EPYC, Intel Xeon).", "r²SCAN+rVV10 force constants in VASP, 4 runs (99 to 102 atoms): 622 to 971 s each on 16 vCPUs (AMD EPYC, Intel Xeon).", "r²SCAN+rVV10 elastic constants in VASP, 6 runs (99 to 102 atoms): 743 to 1,573 s each on 16 vCPUs (AMD EPYC, Intel Xeon).", "HSE06 levels in VASP, 4 runs (99 to 102 atoms): 200 to 284 s each on 16 vCPUs (AMD EPYC).", "r²SCAN optical spectrum in VASP, 4 runs (99 to 102 atoms): 529 to 824 s each on 16 vCPUs (AMD EPYC, Intel Xeon)."]}